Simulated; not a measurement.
{"formula": "Ca4MgAu", "space_group": "C2/c", "property": "Bader charges", "method": {"name": "r²SCAN, with Bader's analysis of the density", "program": "our DFT code", "known_error": "In our tests on over 100 crystals, our DFT code's and VASP's mean charges of an element differed by 0.01 e in the median, and by about 0.3 e at most, in perchlorates, where our DFT code's match a calculation with all the electrons."}, "notes": ["Sites are numbered by element in the order of the structure's list, and are given only where an element's atoms differ by 0.05 e or more.", "A Bader charge is not an oxidation state: in a salt it's usually smaller, and in an alloy it also counts how the atoms share the space.", "Our own script averages the atoms' charges, and gives any maximum of the density on a bond between two like atoms of a non-metal or metalloid to those atoms.", "Electrons between the atoms, as in an electride, count as an atom's unless the density has a maximum there.", "The values leave out spin–orbit coupling."], "structure": {"cell": {"a": 9.494, "b": 13.898, "c": 6.501, "beta": 110.32}, "sites": [["Ca", "8f", 0.1096, 0.1711, 0.0567], ["Ca", "8f", 0.2169, 0.4196, 0.364], ["Mg", "4e", 0, 0.6231, 0.25], ["Au", "4e", 0, 0.0009, 0.25]], "relaxed_in": "r²SCAN", "starting_structure": "a calculated one from the Alexandria database"}, "values": {"mean_charges_e": {"Ca": 1.13, "Mg": -2.24, "Au": -2.27}, "charges_of_unlike_sites_e": {"Ca1": 1.08, "Ca2": 1.18}, "mean_basin_volumes_Å3": {"Ca": 21.3, "Mg": 68.7, "Au": 47.1}}, "ground_state": {"method": "r²SCAN", "program": "our DFT code", "energy_above_hull_meV_per_atom": 71, "magnetic_order": "none"}, "notes_on_the_results": {"notes": ["The remaining notes are on the crystal's structure and ground state.", "The crystal lies 71 meV per atom above another structure of this formula, one from Alexandria in space group F-43m."]}, "run_times": {"this_property": ["Our DFT code, r²SCAN single point with Bader charges (12 atoms, 216 k-points): 31 s on 16 vCPUs (Intel Xeon)."]}}